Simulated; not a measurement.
{"formula": "Cu2OF2", "space_group": "Fddd", "property": "a calculation that gave no result", "of": {"calculation": "magnetocrystalline anisotropy", "settings": {"functional": "r2SCAN", "self-consistent": false}}, "method": {"name": "magnetocrystalline anisotropy, for the crystal as relaxed in r²SCAN+U (U = 3 eV on Cu)", "program": "dft"}, "notes": ["The remaining notes are on the crystal's structure and ground state.", "In our tests on five chlorides and bromides, the gap in r²SCAN with a U was up to 1.5 eV too narrow. We have tested no fluoride, whose gap may be several eV too narrow.", "r²SCAN+U can choose the wrong magnetic order, or give one to a crystal that really has none."], "caution": "The crystal's structure or ground state is in some doubt; see the notes after the results.", "structure": {"origin_choice": 2, "cell": {"a": 5.975, "b": 9.576, "c": 10.154}, "sites": [["Cu", "16c", 0, 0, 0], ["O", "8a", 0.125, 0.125, 0.125], ["F", "16g", 0.125, 0.125, 0.3807]], "relaxed_in": "r²SCAN+U (U = 3 eV on Cu)", "starting_structure": "a calculated one from the Materials Project"}, "ground_state": {"method": "r²SCAN+U", "program": "dft", "energy_above_hull_meV_per_atom": 70, "magnetic_order": "antiferromagnetic"}, "notes_on_the_results": {"notes": ["The anisotropy is not settled, since the spins' response to spin–orbit coupling could not be solved in second variation. Self-consistent runs, which don't need that response, weren't made.", "The remaining notes are on the crystal's structure and ground state.", "The crystal lies 70 meV per atom above another structure of this formula, one from our own calculations in space group C2/c."]}, "run_times": {"this_calculation": ["r²SCAN single point with force-theorem magnetic anisotropy, stopped by an error (20 atoms, 32 k-points, spin-polarised): 41 s on 16 vCPUs (AMD EPYC).", "r²SCAN single point (20 atoms, 32 k-points, spin-polarised): 68 s on 4 vCPUs (AMD EPYC).", "pymatgen, Ewald sums of magnetic dipoles: 1 s on 4 vCPUs (AMD EPYC).", "Together these used 16 vCPU-minutes."]}}